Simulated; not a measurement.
{"material": "amorphous Hf₄₇Ta₃₃Si₂₀ oxide", "family": "amorphous high-κ oxides", "design": {"base": "Hf", "second": "Ta", "second_percent": 33, "third": "Si", "third_percent": 20, "fourth": null, "fourth_percent": 0, "nitrogen": 0}, "nominal_atomic_percent": {"Hf": 14.85, "O": 68.4, "Si": 6.32, "Ta": 10.43}, "method": "The learned potential PET-MAD-S 1.6 cooled 6 melts of about 99 atoms (starting temperature 4300 to 4500 K) at 95 to 99 K/ps, with its pressure corrected to DFT's, to 45% of their starting temperature, and then to 300 K in a few ps. r²SCAN+rVV10 then relaxed each glass's atoms and volume at 0 K. Springs kept the hot anions from pairing. So fast a quench leaves more disorder than a real glass has, and the composition may really crystallise or unmix. VASP then calculated the cells in r²SCAN+rVV10 at one k-point, without spin. A cell counts as relaxed if no force is over 0.15 eV/Å. A learned potential proposes how the ions follow a strain or a field, and directions in which it slides are pinned. That can leave one cell's modulus a fifth too high. The moduli are Voigt's averages, an upper bound. Neighbours are counted within 1.32 times the cation's usual distance to its three nearest anions, and their means are over the cations. The mean bond length averages each kind of bond's median. The formation energy is from the elements' crystals and molecules, whose runs had their own cutoff and k-meshes, with no correction. The electrons' responses are plain r²SCAN's. The spectrum is of independent electrons on a finer mesh, with the empty bands raised by HSE06's shift. Tauc's line is fitted where α is 30,000 to 200,000 per cm, and no gap is given where it ends well below the cells' lowest transitions. The index is at 633 nm, from ε∞ in a finite field, with that spectrum's dispersion.", "check_against_measurements": {"summary": "Against measurements on dense films and bulk glasses of oxides and oxynitrides, this method's mean error, and its root-mean-square error in a change, were: density 1% low and 5% (45 cases); Young's modulus 18% low and 21% (29 cases); index 1% high and 3% (34 cases); dielectric constant κ 3% low and 37% (76 cases); Tauc gap 13% low and 23% (31 cases, and 1 with no value). Over amorphous materials of all sorts, they were 1% high and 2% for 50 bond lengths, and 1% high and 13% for 53 coordination numbers. No formation energy or thermal conductivity was compared.", "properties": {"density": {"bar": "met", "least_change_taken_as_resolved": "12%"}, "Young's modulus": {"bar": "missed, with an error in a change of 21% (23% among films), against a bar of 11% and 64% for predicting no change", "least_change_taken_as_resolved": "26%"}, "refractive index": {"bar": "missed, with an error in a change of 4.1% among films, against a bar of 3.5% and 19% for predicting no change", "least_change_taken_as_resolved": "7%"}, "dielectric constant κ": {"bar": "missed, with an error in a change of 37% (45% among films), against a bar of 15% and 90% for predicting no change", "least_change_taken_as_resolved": "57%"}, "Tauc gap": {"bar": "missed, with an error in a change of 23%, against a bar of 9% and 39% for predicting no change", "least_change_taken_as_resolved": "26%"}, "mean bond length": {"bar": "missed, with an error in a change of 2.7% among films, against a bar of 2% and 22% for predicting no change", "least_change_taken_as_resolved": "4%"}, "mean coordination number": {"bar": "missed, with an error in a change of 13% (15% among films), against a bar of 10% and 69% for predicting no change", "least_change_taken_as_resolved": "17%"}}}, "density_g_per_cm3": {"mean": 7.279, "standard_error": 0.068, "cells": 6}, "youngs_modulus_gpa": {"mean": 104.508, "standard_error": 4.143, "cells": 6}, "refractive_index": {"mean": 1.953, "standard_error": 0.001, "cells": 4}, "static_dielectric_constant": {"mean": 13.996, "standard_error": 0.358, "cells": 4}, "tauc_gap_ev": {"mean": 4.995, "standard_error": 0.026, "cells": 4}, "mean_coordination": {"mean": 5.62, "standard_error": 0.039, "cells": 6}, "mean_bond_length_angstrom": {"mean": 1.985, "standard_error": 0.006, "cells": 6}, "formation_energy_ev_per_atom": {"mean": -3.3, "standard_error": 0.008, "cells": 6}, "reuss_lower_bound_on_youngs_modulus_gpa": 82.475, "neighbours": {"Hf": {"O": {"number": 6.273, "median_distance_angstrom": 2.097}}, "O": {"Hf": {"number": 1.363, "median_distance_angstrom": 2.097}, "Si": {"number": 0.365, "median_distance_angstrom": 1.628}, "Ta": {"number": 0.867, "median_distance_angstrom": 1.958}}, "Si": {"O": {"number": 4.0, "median_distance_angstrom": 1.628}}, "Ta": {"O": {"number": 5.661, "median_distance_angstrom": 1.958}}}, "spectrum": {"note": "Near and below the gap it includes the defect states that so fast a quench leaves.", "photon_energy_ev": [4.0, 4.5, 5.0, 5.5, 6.0, 6.5, 7.0, 7.5, 8.0], "epsilon_2": [0.0, 0.006, 0.059, 0.374, 1.289, 2.514, 3.388, 3.881, 4.055]}, "notes_on_the_results": {"remarks": ["HSE06's highest filled and lowest empty levels at Γ, which may be a defect's, lie 4.91, 4.28, 5.01, 4.86 eV apart in the cells. It puts the six levels on each side of the gap 1.10 eV further apart, on average, than r²SCAN does.", "Tauc's line is fitted to the cells' mean r²SCAN spectrum of independent electrons, raised by that much, where α is 30,000 to 200,000 cm⁻¹. α first reaches 10,000 cm⁻¹ at 5.10 eV and 100,000 cm⁻¹ at 5.80 eV.", "The cells' own indices are 1.954, 1.956, 1.950, 1.953, and those cells' mean density is 7.180 g/cm³."]}, "run_times": ["melt and quench on the learned potential PET-MAD-S 1.6 (with VASP's single points, to correct its pressure), 6 runs (98 to 102 atoms): 5,703 to 10,495 s each on 4 vCPUs (AMD EPYC).", "r²SCAN+rVV10 relaxation in VASP, 6 runs (98 to 102 atoms): 268 to 1,080 s each on 16 vCPUs (AMD EPYC, Intel Xeon).", "r²SCAN response to a field in VASP, 4 runs (98 atoms): 1,268 to 2,433 s each on 16 vCPUs (AMD EPYC, Intel Xeon).", "r²SCAN+rVV10 force constants in VASP, 4 runs (98 atoms): 414 to 1,571 s each on 16 vCPUs (AMD EPYC, Intel Xeon).", "r²SCAN+rVV10 elastic constants in VASP, 6 runs (98 to 102 atoms): 882 to 2,108 s each on 16 vCPUs (AMD EPYC, Intel Xeon).", "HSE06 levels in VASP, 4 runs (98 atoms): 120 to 256 s each on 16 vCPUs (AMD EPYC, Intel Xeon).", "r²SCAN optical spectrum in VASP, 4 runs (98 atoms): 551 to 835 s each on 16 vCPUs (AMD EPYC)."]}